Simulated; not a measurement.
{"formula": "CaAg2Ga5", "space_group": "Immm", "property": "orbital make-up of the electronic states", "method": {"name": "r²SCAN, with Löwdin's projections of the states", "program": "our DFT code", "known_error": "In our tests on 61 crystals, our DFT code and VASP agreed within 0.05 eV on a centre and 1 point on a share nine times in ten, but another choice of orbitals often changes a share by 10 to 60% of itself, and typically moves a centre by 0.1 eV, or by 0.3 for an early metal's d and 0.7 for a metal's p."}, "notes": ["Our DFT code projects the states on free atoms' orbitals, made orthogonal by Löwdin's method, and our own script averages over energy, so counts and shares are approximate.", "A shell's centre is the mean energy of the middle 80% of its filled states, over all its element's atoms, and its marks are the means around their 10% and 90% points. Its count includes its share of the bonds, so a formally empty shell has one too.", "Energies are from the Fermi level, and states are counted down to −12 eV, or −17 for Ga 4s and Ga 4p. A shell may have gaps between its marks, so its centre is a mean and needn't be a level. Weight in a distant band can pull a mark far out, and the centre too.", "Densities of states are of both spins, and are converged to about 5%, except beside narrow peaks and in dips. Those at the Fermi level are averaged over about 0.1 eV, so beside a steep edge they take in its tail.", "The rest of the states lies in shells that aren't named, such as most elements' outer s, or in no orbital, as between the atoms. Most metals' empty p shells aren't projected on, so their neighbours' counts and shares take in part of that weight.", "The empty d shell of Ca is projected on for the shares, and not for the counts.", "The d shell of Ca is wide enough to take in part of the neighbours' states, so its weight at the Fermi level can be too high."], "structure": {"cell": {"a": 4.002, "b": 7.271, "c": 10.656}, "sites": [["Ca", "2a", 0, 0, 0], ["Ag", "4j", 0.5, 0, 0.2408], ["Ga", "2d", 0.5, 0, 0.5], ["Ga", "8l", 0, 0.187, 0.3715]], "relaxed_in": "r²SCAN", "starting_structure": "a calculated one from the Alexandria database"}, "values": {"filled_shells": {"Ag 4d": {"electrons_per_atom": 9.7, "centre_eV": -5.58, "lower_mark_eV": -6.5, "upper_mark_eV": -4.4}, "Ga 4s": {"electrons_per_atom": 1.2, "centre_eV": -6.16, "lower_mark_eV": -10.2, "upper_mark_eV": -1.6}, "Ga 4p": {"electrons_per_atom": 2.2, "centre_eV": -3.66, "lower_mark_eV": -8.4, "upper_mark_eV": -0.7}}, "states_at_the_fermi_level_per_eV_per_atom": 0.25, "mean_states_per_eV_per_atom_in_ranges_from_the_fermi_level": {"−1.5 to 0 eV": 0.33, "−0.3 to 0 eV": 0.28, "0 to 0.3 eV": 0.27, "0 to 1.5 eV": 0.29}, "shares_at_the_fermi_level_percent": {"Ga 4p": 62, "Ga 4s": 15, "Ca 3d": 9, "Ag 4d": 5, "the rest": 8}, "states_at_the_fermi_level_per_eV_per_atom_of_its_element": {"Ca 3d": 0.18, "Ag 4d": 0.054, "Ga 4s": 0.058, "Ga 4p": 0.25}}, "ground_state": {"method": "r²SCAN", "program": "our DFT code", "energy_above_hull_meV_per_atom": 90, "magnetic_order": "none"}, "notes_on_the_results": {"notes": ["Within 1.5 eV of the Fermi level the density of states, per eV and atom and averaged over about 0.1 eV, is highest (0.45) at the lower end of that range. Within 1.5 eV of the Fermi level it is lowest (0.23) at +0.65 eV."]}, "run_times": {"this_property": ["Our DFT code, r²SCAN single point with density of states, 2 runs (8 atoms, 10×10×10 k-mesh, 19×19×19 k-mesh for the density of states): 78 to 83 s each on 16 vCPUs (Intel Xeon).", "Of these, the runs added for the analysis of the shells (methods run: r²SCAN) used 21 vCPU-minutes.", "Of these, the runs added for the analysis of the Fermi level (methods run: r²SCAN) used 22 vCPU-minutes.", "A calculation may also rest on runs that weren't added for it."]}}